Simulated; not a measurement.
{"formula": "LiFe(SeO4)2", "space_group": "C2/m", "property": "band gap", "method": {"name": "HSE06, without phonons or spin–orbit coupling", "program": "dft", "known_error": "In our tests on 44 magnetic insulators of 3d metals, HSE06 missed the measured gap, mostly an edge of absorption, by 0.7 eV on average, and was usually too wide."}, "notes": ["Whether the gap is direct is judged in the zone of the magnetic cell, which is twice as large as the crystal's primitive cell and folds its bands.", "Excitations within a partly filled d shell can absorb light far below this gap.", "The remaining notes are on the crystal's structure and ground state.", "r²SCAN+U can choose the wrong magnetic order, or give one to a crystal that really has none."], "values": {"band_gap_eV": 3.5, "gap_type": "indirect, but nearly direct", "least_direct_gap_eV": 3.51, "sizes_of_the_largest_moments_within_atomic_spheres_μB": {"Fe": 4.07}}, "structure": {"cell": {"a": 8.171, "b": 5.449, "c": 6.567, "beta": 92.33}, "sites": [["Li", "2a", 0, 0, 0], ["Fe", "2c", 0, 0, 0.5], ["Se", "4i", 0.3478, 0, 0.2582], ["O", "4i", 0.2416, 0, 0.0477], ["O", "4i", 0.2381, 0, 0.4641], ["O", "8j", 0.03, 0.2546, 0.7274]], "relaxed_in": "r²SCAN+U (U = 2.5 eV on Fe)", "starting_structure": "a calculated one, made by putting other elements into a structure from the Materials Project or the Crystallography Open Database and relaxing it with the learned potential PET-OMat"}, "ground_state": {"method": "r²SCAN+U", "program": "dft", "energy_above_hull_meV_per_atom": 6, "band_gap_eV": 2.4, "magnetic_order": "antiferromagnetic"}, "run_times": {"this_property": ["HSE06 single point with band energies (24 atoms, 32 k-points, bands at 1 k-point, spin-polarised): 89 s on 16 vCPUs (Intel Xeon)."]}}